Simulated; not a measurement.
{"formula": "Ca2Cu3Zn2", "space_group": "C2/m", "property": "plasma frequency and Fermi velocity", "method": {"name": "r²SCAN", "program": "The DFT code and BoltzTraP2 26.3.1", "known_error": "In our tests on 28 metals, its plasma frequencies missed the measured ones by 13% in the median and were mostly too high, most of all in the magnets Fe and FeSn, at 1.7 and 2.6 times the measured."}, "notes": ["BoltzTraP2 interpolated the bands from 3289 irreducible k-points. The sums over the Fermi surface are at 300 K, without spin–orbit coupling. The plasma frequency is Drude's, unscreened. All electrons are taken to have one mean free path λ, which isn't calculated. Correlations that make electrons heavier are left out."], "structure": {"cell": {"a": 10.568, "b": 3.994, "c": 6.99, "beta": 117.65}, "sites": [["Ca", "4i", 0.3654, 0, 0.2465], ["Cu", "2a", 0, 0, 0], ["Cu", "4i", 0.1589, 0, 0.4252], ["Zn", "4i", 0.3693, 0, 0.7982]], "relaxed_in": "r²SCAN", "starting_structure": "a calculated one from the Alexandria database"}, "values": {"plasma_frequency_eV": 5.44, "rms_fermi_velocity_1e5_m_per_s": 7.16, "resistivity_times_mean_free_path_1e-16_ohm_m2": 12.7, "lowest_plasma_frequency_eV": 3.56, "highest_plasma_frequency_eV": 6.25, "resistivity_times_mean_free_path_along_best_axis_1e-16_ohm_m2": 9.85, "resistivity_times_mean_free_path_along_worst_axis_1e-16_ohm_m2": 23.2}, "ground_state": {"method": "r²SCAN", "program": "dft", "energy_above_hull_meV_per_atom": 47, "magnetic_order": "none"}, "notes_on_the_results": {"notes": ["The plasma frequency is 6.25 eV along b, 6.09 at 14° from the normal to the ab plane and 3.56 at 14° from a, with a root mean square of 5.44. On their own k-mesh, these sums have 0.41 states per eV and atom at the Fermi level.", "The resistivity times λ is 9.85 × 10⁻¹⁶ Ω m² along b, 10.9 at 13° from the normal to the ab plane and 23.2 at 13° from a, with a harmonic mean of 12.7."]}, "run_times": {"this_property": ["r²SCAN single point with band energies, 8 runs (7 atoms, 360 k-points): from 12 s (bands at 164 k-points) to 25 s (bands at 1,644 k-points) on 16 vCPUs (AMD EPYC), summing to 2.2 min.", "BoltzTraP2, band interpolation and Boltzmann transport, 3 runs (7 atoms, 5 bands): from 15 s (164 irreducible k-points) to 19 s (1,214 irreducible k-points) on 4 vCPUs (AMD EPYC), summing to 50 s.", "BoltzTraP2, band interpolation and Boltzmann transport (7 atoms, 5 bands, 3,289 irreducible k-points): 36 s on 32 vCPUs (Intel Xeon).", "Together these used 58 vCPU-minutes."]}}